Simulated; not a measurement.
{"film": "amorphous Ga–Zn oxide (Ga:Zn = 1:1)", "defect": "an oxygen vacancy", "method": "Plane-wave PAW DFT in VASP 6.6.1, with the potentials In_d, Ga_d_GW, Zn, O and H, at 450 eV, in a periodic amorphous cell of about 72 metal atoms, made self-consistent at the one k-point (¼, ¼, ¼). Each run begins with a rough one in PBEsol, which in a charged cell gives a BRMIX warning, as it starts from neutral atoms. Every run is a single point at a structure that r²SCAN relaxed in our DFT code, in a cell that a learned potential had quenched. A defect's structure is a minimum from a search about one site. It needn't be the lowest there, nor its charge the stable one. The cell has one defect for about 100 O, and a uniform background cancels any charge. Its O are matched to the perfect film's by the least movement, which also names any vacant site, and a distance from the defect is from the nearest of that site and its H. r²SCAN and LAK are meta-GGAs, and HSE06 is a screened hybrid. A quadrupole coupling, as NMR sees it, is C_Q = eQV_zz/h, where V_zz is the largest principal value in size of the electric field gradient at the nucleus, with the atoms at rest and no spin. η is that tensor's asymmetry, from 0 to 1, and near 1 the sign of C_Q means little. Q is 2.85783 for ²H, −25.58 for ¹⁷O, 772 for ¹¹⁵In, 107 for ⁷¹Ga and 122 for ⁶⁷Zn, in mb (Pyykkö, Mol. Phys. 116, 1328, 2018), the last good to 8%. The cores are frozen, so their polarisation is left out. The atoms described are any H, any hydroxyl's O, the nearest metal to any H on metal and, where electrons are trapped, the nearby metal or pair of metals whose spheres gain most s electrons in r²SCAN. Beside an H, those must also match the metals that hold the electrons in our DFT code. If that leaves no O or no metal, the most changed one is added, which is that within 4 Å whose 1s level the defect moves most, up or down. In, Ga and Zn count as bonded to O within 2.65, 2.35 and 2.5 Å, and to H within 2.45, 2.2 and 2.25, and H to O within 1.3.", "film's_making": "The film is modelled by 8 cubic, periodic and stoichiometric cells of 162 atoms, with no surface and no hydrogen of their own. A learned potential cooled each from a melt, at 10 K/ps from 1,900 to 700 K, at no pressure. r²SCAN relaxed the cells to zero pressure, though a cube keeps a shear stress of about 1 GPa, and aged them: it put a vacancy (neutral, and +2) or a proton at each O, or a hydride beside each metal atom, relaxed, undid that and relaxed again, and kept any form that was over 0.04 eV lower with no O–O or metal–metal bond. A wider search can still find lower ones. A sputtered or ALD film isn't made so, and its structure may differ.", "known_errors": "Against PySCF's r²SCAN with all electrons in 11 small molecules, the gradients at In, Ga and Zn were on average 10 to 12% too small with the usual potentials, and 2 to 4% with semicore ones, which free the next s and p shells. With either they were about 4% too small at O, and 3% too large at H. In four cells of amorphous InGaZnO₄, semicore potentials raised In's by 10%, Ga's by 9% and Zn's by 4%. No value here is corrected for that. In five defects' cells with the usual potentials, a cutoff of 600 eV or four k-points moved an element's in r²SCAN by under 1% on average. No larger cell was tried, and no second code has repeated a film.", "lab_check": "Against seven measured couplings of Zn, Ga and O in crystalline oxides and hydroxides, r²SCAN's median miss was 20%, which misses our bar of 15%, LAK's 20% and HSE06's 18%. r²SCAN's were 20 to 26% too small at three Ga, 43% at the one Zn, and up to 17% too large at three O. With semicore potentials, which we tried afterwards, its median miss was 18%. We found none at In or H, or in a film.", "series": "Quadrupole couplings: oxygen vacancies in amorphous Ga–Zn oxide (Ga:Zn = 1:1)", "cell": {"name": "cell 6, site 107", "atoms_with_no_defect": "Ga36 Zn36 O90", "side_Å": 12.66, "film's_density_g/cm³": 5.17}, "charge": "+2", "metals_about_the_vacant_site_in_the_perfect_film": "Ga2Zn", "atoms_within_4_Å_of_the_defect_or_described_below,_by_their_numbers_in_this_cell,_xyz_in_Å": "the vacant site: 0.00 0.00 0.00; O 84: -1.80 0.13 0.76; Ga 17: -1.44 -1.34 -0.16; Ga 4: -0.84 1.71 0.82; O 103: 1.06 1.75 0.57; Zn 53: 2.19 -1.24 -0.26; O 81: -1.47 -1.35 -1.95; O 119: 0.17 -0.78 2.93; O 146: -0.71 -2.94 0.44; O 75: 2.86 0.23 -1.15; O 160: 1.45 -1.94 -2.04; O 80: -1.11 3.10 -0.35; Ga 1: 0.00 -1.42 -3.02; Ga 26: 1.74 2.74 -0.91; Ga 30: 2.23 1.71 2.07; O 130: 2.23 -2.43 1.16; O 100: -1.43 2.06 2.51; Ga 23: 1.85 -1.39 2.78; O 151: 2.92 0.02 2.25; O 98: -2.11 1.54 -2.78; O 153: 0.97 2.72 -2.61; O 138: -3.23 -2.27 -0.19; Zn 58: -0.61 0.87 3.82", "about_this_form": ["A wider search in r²SCAN has since found a lower form at this site and charge."], "nuclei": [{"nucleus": "¹⁷O of atom 138", "is": "the most changed O within 4 Å", "neighbours_(and_how_many_O_each_metal_has)": "Ga at 1.92 Å (4 O), Ga at 1.94 Å (4 O), Ga at 2.02 Å (4 O), Zn at 2.05 Å (4 O)", "from_the_defect_Å": 3.96, "in_the_perfect_film": "Ga at 1.84 Å (4 O), Ga at 1.92 Å (5 O), Zn at 1.97 Å (4 O)", "moved_from_there_Å": 0.75, "in_the_perfect_film_in_r²SCAN": {"C_Q_MHz": 3.86, "η": 0.94}, "C_Q_MHz": {"r²SCAN": -3.21, "LAK": -3.06, "HSE06": -3.32}, "η": {"r²SCAN": 0.1, "LAK": 0.17, "HSE06": 0.09}}, {"nucleus": "⁶⁷Zn of atom 53", "is": "the most changed metal within 4 Å", "neighbours": "O at 1.84, 1.86 and 2.05 Å; nearest metal Zn at 2.67 Å", "from_the_defect_Å": 2.53, "in_the_perfect_film": "O at 1.90, 1.95, 1.98 and 2.09 Å; nearest metal Zn at 2.80 Å", "moved_from_there_Å": 0.58, "in_the_perfect_film_in_r²SCAN": {"C_Q_MHz": 19.2, "η": 0.73}, "C_Q_MHz": {"r²SCAN": 47.5, "LAK": 48.1, "HSE06": 48.4}, "η": {"r²SCAN": 0.94, "LAK": 0.92, "HSE06": 1.0}}], "other_atoms_within_4_Å": {"columns": "the atom (and its neighbours), its distance from the defect in Å, C_Q in MHz in the perfect film in r²SCAN, the same here in r²SCAN, LAK and HSE06, and η here in r²SCAN", "rows": ["O 84 (Ga2Zn) 1.96 4.53 6.54 6.20 6.71 0.24", "Ga 17 (4 O) 1.97 9.1 38.3 38.4 39.7 0.50", "Ga 4 (4 O) 2.07 24.7 -18.7 -18.6 -19.4 0.77", "O 103 (Ga3) 2.12 5.74 5.85 5.53 6.02 0.28", "O 81 (Ga2Zn) 2.80 4.23 4.39 4.08 4.53 0.31", "O 119 (GaZn2) 3.03 4.65 4.22 3.92 4.39 0.95", "O 146 (Ga2Zn) 3.06 5.58 5.81 5.46 6.01 0.28", "O 75 (GaZn2) 3.09 -2.62 -2.59 -2.40 -2.73 0.44", "O 160 (GaZn3) 3.17 -3.34 -3.62 -3.38 -3.80 0.39", "O 80 (Ga2Zn) 3.31 4.80 4.96 4.64 5.12 0.27", "Ga 1 (4 O) 3.34 18.5 17.0 17.1 17.7 0.47", "Ga 26 (4 O) 3.37 -15.7 11.9 12.3 12.5 0.97", "Ga 30 (4 O) 3.49 -11.4 11.1 11.2 11.8 0.77", "O 130 (GaZn3) 3.50 1.56 1.35 1.35 1.33 0.74", "O 100 (GaZn2) 3.55 5.49 5.04 4.83 5.17 0.14", "Ga 23 (4 O) 3.61 17.4 22.3 22.4 23.5 0.58", "O 151 (Ga2Zn) 3.69 5.25 4.91 4.58 5.08 0.42", "O 98 (GaZn2) 3.82 4.83 4.84 4.53 5.00 0.37", "O 153 (GaZn3) 3.89 -2.85 -2.80 -2.64 -2.95 1.00", "Zn 58 (5 O, was 4 O) 3.97 -26.5 -25.9 -26.3 -27.1 0.52"]}, "run_times": ["r²SCAN ground state, with core levels and field gradients, in VASP, 2 runs (161 to 162 atoms): 529 to 904 s each on 16 vCPUs (AMD EPYC).", "LAK ground state, with core levels and field gradients, in VASP (161 atoms): 691 s on 16 vCPUs (AMD EPYC).", "HSE06 ground state, with core levels and field gradients, in VASP (161 atoms): 3,022 s on 16 vCPUs (AMD EPYC)."]}